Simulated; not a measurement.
{"formula": "BaLaGa3O7", "space_group": "Cmm2", "property": "electronic permittivity and Born charges", "method": {"name": "HSE06 perturbation theory, with the ions held, on the structure from r²SCAN", "program": "dft", "known_error": "In our tests of HSE06 on 19 crystals without moments, the electronic permittivity was typically 2% from the measured one, and at worst 35% too low."}, "notes": ["The indices and the reflectance, at normal incidence, hold well below the gap and above the vibrations, and the polarisability is by Clausius and Mossotti's relation. A single permittivity is a mean over directions, and the single index and the reflectance follow from the mean electronic permittivity. The principal indices are listed lowest first, and the birefringence is their spread.", "Tensors have x along a and y in the plane of a and b, and a Born tensor is that of the atom at its site's listed position, with a row for each direction of the field. An element's sites are numbered in the structure's order.", "The structure's stability wasn't tested in HSE06.", "The remaining notes are on the crystal's structure and ground state.", "The gap in r²SCAN is typically 20 to 30% too narrow, by our tests."], "caution": "Some of these results are doubtful; see the notes after them.", "structure": {"cell": {"a": 11.473, "b": 11.628, "c": 5.42}, "sites": [["Ba", "4e", 0, 0.1625, 0], ["La", "4d", 0.3384, 0, 0.0168], ["Ga", "4c", 0.25, 0.25, 0.498], ["Ga", "4d", 0.1488, 0, 0.4743], ["Ga", "4e", 0, 0.3609, 0.5368], ["O", "2a", 0, 0, 0.3565], ["O", "2b", 0, 0.5, 0.7061], ["O", "4d", 0.1596, 0, 0.8051], ["O", "4e", 0, 0.3748, 0.2037], ["O", "8f", 0.1274, 0.2955, 0.6927], ["O", "8f", 0.2166, 0.123, 0.3021]], "relaxed_in": "r²SCAN", "starting_structure": "a calculated one from the Alexandria database"}, "values": {"electronic_permittivity": 3.3, "refractive_index": 1.82, "principal_refractive_indices": [1.798, 1.822, 1.827], "birefringence": 0.029, "reflectance_below_the_gap": 0.084, "electronic_polarisability_Å3_per_formula_unit": 18.7, "electronic_permittivity_tensor": [[3.34, 0, 0], [0, 3.23, 0], [0, 0, 3.32]], "born_charges_e": [{"site": "Ba", "mean": 2.67, "tensor": [[2.48, 0, 0], [0, 2.94, -0.21], [0, -0.26, 2.6]]}, {"site": "La", "mean": 3.99, "tensor": [[4.68, 0, 0.02], [0, 3.22, 0], [0.14, 0, 4.08]]}, {"site": "Ga1", "mean": 2.79, "tensor": [[2.85, -0.22, 0], [-0.18, 3.2, 0], [0, 0, 2.32]]}, {"site": "Ga2", "mean": 2.65, "tensor": [[2.69, 0, 0.15], [0, 2.5, 0], [0.04, 0, 2.77]]}, {"site": "Ga3", "mean": 2.6, "tensor": [[2.62, 0, 0], [0, 2.41, -0.14], [0, 0.09, 2.78]]}, {"site": "O1", "mean": -2.14, "tensor": [[-2.83, 0, 0], [0, -1.63, 0], [0, 0, -1.95]]}, {"site": "O2", "mean": -2.22, "tensor": [[-1.97, 0, 0], [0, -2.35, 0], [0, 0, -2.34]]}, {"site": "O3", "mean": -2.18, "tensor": [[-2.5, 0, -0.42], [0, -1.56, 0], [-0.49, 0, -2.48]]}, {"site": "O4", "mean": -2.15, "tensor": [[-2.02, 0, 0], [0, -2.07, 0.22], [0, 0.26, -2.36]]}, {"site": "O5", "mean": -2.01, "tensor": [[-2.34, 0.29, 0.22], [0.29, -1.87, 0.06], [0.25, -0.04, -1.83]]}, {"site": "O6", "mean": -2.09, "tensor": [[-1.86, -0.11, 0.19], [-0.06, -2.46, -0.33], [0.2, -0.36, -1.95]]}]}, "ground_state": {"method": "r²SCAN", "program": "dft", "energy_above_hull_meV_per_atom": 0, "magnetic_order": "none"}, "notes_on_the_results": {"notes": ["Those differ slightly, which adds to the error of any difference between the runs, and can by itself fail a check.", "The field's k-mesh was a little too coarse. So HSE06's response is corrected by two thirds of the change that r²SCAN shows from that mesh to a converged one, since HSE06's electronic permittivity changed by about that share in our tests. Uncorrected, the mean electronic permittivity is 3.27."]}, "run_times": {"this_property": ["HSE06 single point (24 atoms, 8 k-points): 24 s on 16 vCPUs (Intel Xeon).", "HSE06 DFPT permittivity and Born charges with their ground state (24 atoms, 8 k-points): 13 min on 16 vCPUs (Intel Xeon).", "r²SCAN DFPT permittivity and Born charges with their ground state (24 atoms, 8 k-points): 84 s on 16 vCPUs (Intel Xeon).", "r²SCAN DFPT permittivity and Born charges with their ground state (24 atoms, 24 k-points, further k-points of its own for the field's response): 22 s on 16 vCPUs (AMD EPYC).", "Together these used 4.0 vCPU-hours."]}}